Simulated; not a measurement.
{"formula": "C4H4Li2O6", "space_group": "P2_1/c", "property": "refractive index and optical absorption", "method": {"name": "r²SCAN+rVV10 by independent particles, moved to HSE06's gap, without excitons, local fields, phonons or spin–orbit coupling", "program": "dft", "known_error": "In our tests on 54 crystals with direct gaps over 1.2 eV, it missed the refractive index measured below the gap by 3% on average, while Abbe numbers were about a quarter too high, and absorption near the edge was often only half the measured."}, "notes": ["Local fields, which are strong in a molecule or a molecular ion, would lower the index most along its bonds, and can halve the birefringence, though they hardly changed a carbonate's.", "The remaining notes are on the crystal's structure and ground state.", "The gap in r²SCAN+rVV10 is typically 20 to 30% too narrow, by our tests."], "structure": {"cell": {"a": 6.453, "b": 4.979, "c": 8.783, "beta": 95.48}, "sites": [["Li", "4e", 0.1264, 0.1576, 0.2645], ["H", "4e", 0.3069, 0.1595, 0.5464], ["H", "4e", 0.4531, 0.6867, 0.6308], ["C", "4e", 0.2404, 0.6653, 0.4274], ["C", "4e", 0.4048, 0.5382, 0.5426], ["O", "4e", 0.125, 0.5123, 0.3426], ["O", "4e", 0.233, 0.5826, 0.9204], ["O", "4e", 0.3306, 0.1876, 0.1181]], "relaxed_in": "r²SCAN+rVV10", "starting_structure": "a measured one from the Crystallography Open Database"}, "values": {"refractive_index_at_long_wavelengths": 1.59, "electronic_permittivity": 2.52, "refractive_index_at_589_nm": 1.6, "refractive_index_at_589_nm_by_polarisation": {"at 40° from c": 1.49, "at 46° from a": 1.6, "along b": 1.7}, "birefringence_at_long_wavelengths": 0.199, "birefringence_at_589_nm": 0.21, "abbe_number": 61, "onset_of_direct_absorption_at_1_per_μm_eV": 5.98, "onset_above_band_gap_eV": 0.27, "onset_of_direct_absorption_at_10_per_μm_eV": 7.16, "direct_absorption_at_589_nm_per_μm": 0, "efficiency_of_an_ideal_solar_cell_0.5_μm_thick_by_direct_absorption_percent": 0.0}, "ground_state": {"method": "r²SCAN+rVV10", "program": "dft", "energy_above_hull_meV_per_atom": 124, "magnetic_order": "none"}, "notes_on_the_results": {"notes": ["Every transition is moved up by 1.32 eV, which makes the least direct gap 5.72 eV, as in HSE06. That is also its band gap, to within 0.02 eV.", "The transition across r²SCAN+rVV10's least direct gap, at Γ, is forbidden or nearly so: its Kane energy 2|p|²/m is under 0.01 eV. The first transition at that point whose mean Kane energy is 1 eV or more lies 1.59 eV higher.", "Some polarisation reaches 1 per μm at 5.86 eV, and at 6.78 eV all of them do, a spread of 0.92 eV. The first polarisation lies at 23° from a and the last along c, 71° apart.", "Up to 13 eV, the mean ε₂, smoothed by 0.1 eV, has peaks of 2.0 at 7.8 eV, 2.6 at 8.7 eV, 0.85 at 9.7 eV and 1.8 at 10.8 eV.", "The onsets share the error of HSE06's gap. In our tests on crystals other than halides to which it gave 4 to 6 eV, HSE06 missed 14 measured band gaps by 0.4 eV on average, nearly always too narrow, and 28 edges of absorption by as much, either way."]}, "run_times": {"this_property": ["HSE06 single point with band energies (32 atoms, 18 k-points, bands at 7 k-points): 13 s on 16 vCPUs (AMD EPYC).", "r²SCAN+rVV10 single point with independent-particle optics (32 atoms, 60 k-points, 30-point k-mesh for the optics, 135 bands, k·p interpolation between the k-points): 20 s on 16 vCPUs (AMD EPYC).", "r²SCAN+rVV10 single point with independent-particle optics (32 atoms, 60 k-points, 1 k-point for the optics, 47 empty bands): 12 s on 16 vCPUs (AMD EPYC).", "Together these used 12 vCPU-minutes."]}}